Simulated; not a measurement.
{"property": "formation energy and charge levels of a defect in a 2D semiconductor or insulator", "host": "monolayer GaS (GaSe type)", "formula": "GaS", "defect": "an adatom of Al", "symbol": "Al_ad", "series": ["Adatoms on monolayer GaS, with what is put in changing", "Monolayers with Al as an adatom, with the host changing"], "method": "Plane-wave PAW DFT in our DFT code, on a free-standing monolayer that repeats only in its plane, with no symmetry and no vibrations. r²SCAN+rVV10 made 94 rough relaxations in a cell of 48 sites at one k-point, from different sites, remade bonds, random moves and net spins, and from the lowest neutral shapes among 120 relaxations in the learned potential PET-MAD and in another. r²SCAN+rVV10 relaxed the lowest few at each charge in the main cell of 144 sites at Γ, and HSE06, which has no dispersion here, relaxed the lowest few of those, and each charge's shape at the next. r²SCAN+rVV10 also tried HSE06's lowest. rev-vdW-DF2 relaxed only r²SCAN+rVV10's lowest, or failing that HSE06's. Each of these three functionals has its own lattice, which is held. Forces were brought under 0.025 eV/Å. The charges from −2 to +2 were tried. The screened hybrid is a single point on HSE06's structure. It is r²SCAN with a share of exact exchange that follows the sheet's calculated screening, from 15% at short range to 100% at long range. Spin–orbit coupling is only in the values that name it, which are single points with any moment along the normal. Each listed charge's lowest state in the main cell was tested by our DFT code's search for lower electronic states. A charged cell is corrected to a lone defect by our own form of the dielectric-slab correction (after Komsa and others, Phys. Rev. X 4, 031044), with r²SCAN+rVV10's static polarisabilities and the far atoms' potentials.", "lab_check_and_known_error": "This kind missed its lab check for levels, sites and ionisation energies, and passed it for the type of doping. The levels were measured by tunnelling in Mo and W dichalcogenides on substrates, while these sheets are free, and are themselves uncertain by 0.1 to 0.35 eV. With spin–orbit shifts added, HSE06's one-electron levels missed 21 measured depths by 0.30 eV on average (14% of the gap, against a mark of 10%), mostly by being shallower, and ordered 87% of clearly different pairs rightly. Its charge transition levels missed 12 by 0.29 eV (15%), the screened hybrid's by 0.27 (14%), and both ordered only 55% rightly. HSE06 had the measured type of doping in 24 of 26 cases, and the site, shape or spin in 10 of 14, some of them measured on thicker crystals, and two hosts' ionisation energies missed by 3% on average. Before doubtful measurements were set aside those were 25 of 29, 10 of 15 and, for three hosts, 6%. No formation energy was checked against a measurement. In r²SCAN+rVV10, and mostly in Mo and W dichalcogenides, a cell about twice as large moved formation energies and levels by 0.02 eV on average (under 1% of the mean energy or gap), though a shallow carrier's can move by 0.2. In that functional VASP repeated 49 formation energies to 0.02 eV on average (0.7% of their mean size), and 99 levels to under 0.01 eV (0.3% of the gap). In 59 cases from across this kind, a search with three times the starts found an HSE06 state that was over 0.1 eV lower (4% of a typical gap) at 10 of 195 charges, by up to 0.85 eV, though at none in a Mo or W dichalcogenide.", "definitions": "A defect counts as named while its guests stay near their sites and no other atom leaves its own by most of a bond. Other defects of the same atoms, such as swaps, weren't searched in full. Charge transition levels are thermodynamic, between the lowest shapes and spins found at each charge, and include the weakly screened energy of charging a sheet in vacuum. Of the band gaps, only the screened hybrid's and G₀W₀'s have that energy too, so a level just beyond another method's edge (a negative depth) can be inside a free sheet's gap. The screened hybrid's depths can be a few tenths of an eV too large, as its gap is mostly wider than G₀W₀'s and lacks spin–orbit coupling. A substrate or a dielectric would narrow the gap, and make donors and acceptors shallower. A carrier spreads over the cell if its mean weight on the outer half of the atoms is over 60% of that on all. A charge that is only such a carrier isn't counted, and a method that doesn't hold a charge has no value for its levels. A defect that is positive at mid-gap acts as a donor, and one that is negative as an acceptor, while a neutral one may still be a deep trap. There two charges are given where a level lies within 0.1 eV, and a neutral defect's spread carrier counts as given up. The screening length is 2π times the in-plane polarisability. One-electron levels are Kohn–Sham eigenvalues above that method's valence band, aligned by the far atoms with no charge correction. They're among the ten bands on either side of the last filled one, less those that spread over the cell. Without spin or spin–orbit coupling each holds two electrons. HSE06's solid reservoirs have r²SCAN+rVV10's cells, which are scaled to its own minimum unless they hold layers, chains or molecules. In a limit that is rich in one of the host's elements, the monolayer sets the other's, and no further compound is considered. A method in which the monolayer is unstable against its elements has no such limits. Heights count from the bent sheet, and nearest atoms are in Å from the defect's middle, with z along the normal. Moments are Hirshfeld's. A small v is a vacancy.", "notes": ["In r²SCAN+rVV10 the level to the charge -2 lies well inside the conduction band, and isn't listed.", "In the screened hybrid the charge +2 isn't listed as stable, since it's the lowest only at Fermi levels where the perfect sheet itself traps carriers, or within 0.05 eV of those."], "host_values": {"lattice_constants_Å": {"HSE06": [3.598], "r²SCAN+rVV10": [3.577], "rev-vdW-DF2": [3.61]}, "bonds_in_HSE06_Å": {"Ga–S": [2.33], "Ga–Ga": [2.46]}, "band_gap_eV": {"HSE06": 3.24, "screened hybrid": 4.29, "r²SCAN+rVV10": 2.81, "rev-vdW-DF2": 2.43, "r²SCAN+rVV10 with spin–orbit coupling": 2.8, "G₀W₀ from r²SCAN, on HSE06's structure": 4.25}, "valence_band_from_the_vacuum_eV": {"HSE06": -6.78, "screened hybrid": -7.34, "r²SCAN+rVV10": -6.49, "rev-vdW-DF2": -6.45, "r²SCAN+rVV10 with spin–orbit coupling": -6.49}, "static_screening_length_in_r²SCAN+rVV10_Å": 32.8, "carriers_trapped_by_the_perfect_sheet": {"about": "In the same cells and methods, the sheet with no defect was searched for a pair of holes or of electrons that traps itself, from joined atoms and broken bonds, and in HSE06 for a single carrier, from a few distortions. A positive depth means that they are lower trapped than in the band, and a negative one that the state is metastable. No barrier to trapping was calculated, and none of this was checked against a measurement.", "states": [{"carriers": "two electrons", "structure_in_HSE06": "Of the host's atoms, these have drawn together: Ga–Ga from 4.36 to 2.71 Å. Of the host's atoms, these have drawn apart: Ga–S from 2.33 to 3.26 Å and Ga–S from 2.33 to 3.27 Å.", "transition": "(0/-2)", "below_the_conduction_band_eV": {"HSE06": -0.64, "screened hybrid": -0.13, "r²SCAN+rVV10": -0.77}}, {"carriers": "a hole", "structure_in_HSE06": "No bond is made or broken. The largest moment is 0.12 μB, on Ga.", "transition": "(+1/0)", "above_the_valence_band_eV": {"HSE06": -0.27, "screened hybrid": 0.25}}, {"carriers": "two holes", "structure_in_HSE06": "Of the host's atoms, these have drawn apart: Ga–Ga from 2.46 to 4.32 Å.", "transition": "(+2/0)", "above_the_valence_band_eV": {"HSE06": -0.43, "screened hybrid": 0.01, "r²SCAN+rVV10": -0.83}}]}, "formation_energy_eV_per_formula_unit": {"HSE06": -1.55, "r²SCAN+rVV10": -1.46, "rev-vdW-DF2": -1.28}}, "formation_energy_when_neutral_eV": {"from fcc Al": {"HSE06": 2.79, "r²SCAN+rVV10": 2.93, "rev-vdW-DF2": 2.31}}, "energy_released_as_the_free_neutral_atom_joins_the_sheet_eV": {"HSE06": 0.64, "r²SCAN+rVV10": 0.81, "rev-vdW-DF2": 1.04}, "charge_with_the_Fermi_level_at_mid_gap": {"HSE06": "+1", "screened hybrid": "+1", "r²SCAN+rVV10": "+1", "rev-vdW-DF2": "+1"}, "charges_stable_within_the_gap": {"HSE06": [1, 0, -1], "screened hybrid": [1, 0, -1]}, "charge_transition_levels": [{"transition": "(+2/+1)", "from_the_vacuum_eV": {"HSE06": -7.25, "screened hybrid": -7.18, "r²SCAN+rVV10": -7.1, "rev-vdW-DF2": -7.38, "r²SCAN+rVV10 with spin–orbit coupling": -7.1}, "above_the_valence_band_eV": {"HSE06": -0.48, "screened hybrid": 0.16, "r²SCAN+rVV10": -0.61, "rev-vdW-DF2": -0.93, "r²SCAN+rVV10 with spin–orbit coupling": -0.61}, "below_the_conduction_band_eV": {"HSE06": 3.72, "screened hybrid": 4.13, "r²SCAN+rVV10": 3.41, "rev-vdW-DF2": 3.36, "r²SCAN+rVV10 with spin–orbit coupling": 3.41}, "notes_on_the_results": {"caution": ["In HSE06 and the screened hybrid the perfect sheet's own level for trapped holes is deeper than this one or within 0.2 eV of it, so in this step the defect holds them little better, if at all."]}}, {"transition": "(+1/0)", "from_the_vacuum_eV": {"HSE06": -4.3, "screened hybrid": -4.33, "r²SCAN+rVV10": -4.37, "rev-vdW-DF2": -4.58, "r²SCAN+rVV10 with spin–orbit coupling": -4.37}, "above_the_valence_band_eV": {"HSE06": 2.48, "screened hybrid": 3.01, "r²SCAN+rVV10": 2.12, "rev-vdW-DF2": 1.87, "r²SCAN+rVV10 with spin–orbit coupling": 2.12}, "below_the_conduction_band_eV": {"HSE06": 0.76, "screened hybrid": 1.28, "r²SCAN+rVV10": 0.68, "rev-vdW-DF2": 0.56, "r²SCAN+rVV10 with spin–orbit coupling": 0.68}}, {"transition": "(0/-1)", "from_the_vacuum_eV": {"HSE06": -4.24, "screened hybrid": -4.29, "r²SCAN+rVV10": -4.22, "rev-vdW-DF2": -4.38, "r²SCAN+rVV10 with spin–orbit coupling": -4.22}, "above_the_valence_band_eV": {"HSE06": 2.54, "screened hybrid": 3.04, "r²SCAN+rVV10": 2.27, "rev-vdW-DF2": 2.06, "r²SCAN+rVV10 with spin–orbit coupling": 2.27}, "below_the_conduction_band_eV": {"HSE06": 0.7, "screened hybrid": 1.25, "r²SCAN+rVV10": 0.53, "rev-vdW-DF2": 0.37, "r²SCAN+rVV10 with spin–orbit coupling": 0.53}}], "agreement_of_the_methods": "HSE06, r²SCAN+rVV10 and rev-vdW-DF2 agree on the sign of the formation energy from the elements, and span 0.62 eV, or 21% of the largest. HSE06, screened hybrid, r²SCAN+rVV10 and rev-vdW-DF2 agree on its charge at mid-gap. From the vacuum, the 4 functionals' (+2/+1) levels span 0.28 eV, or 9% of HSE06's gap. From the vacuum, the 4 functionals' (+1/0) levels span 0.28 eV, or 9% of HSE06's gap. From the vacuum, the 4 functionals' (0/-1) levels span 0.16 eV, or 5% of HSE06's gap.", "states": [{"charge": 2, "method": "HSE06", "net_spin_μB": 1, "structure": "One Al lies 1.30 Å beyond the sheet's outer plane of atoms, in a hollow, with 3 S at 2.39 Å.", "largest_moments_μB": ["Al 0.63", "S 0.08", "S 0.08", "S 0.08"], "Bader_charges_e": ["Al +1.60"], "one_electron_levels_in_the_gap_eV": {"HSE06": ["2.69: up, empty, 50% on Ga, 33% on S, 17% on Al", "2.80 (×2): up, empty, 57% on Ga, 34% on S, 9% on Al", "1.55: down, empty, 44% on Al, 33% on S, 23% on Ga", "2.86 (×2): down, empty, 59% on Ga, 35% on S, 6% on Al", "2.99: down, empty, 46% on Ga, 34% on S, 20% on Al"], "r²SCAN+rVV10 with spin–orbit coupling": ["1.26: empty", "2.23: empty", "2.35 (×2): empty", "2.42 (×2): empty", "2.58: empty", "2.73: empty", "2.77 (×2): empty"]}, "charge_correction_eV": 3.24, "nearest_atoms": ["Al 0.00 0.00 3.50", "S 1.74 0.99 2.18", "S -1.73 0.99 2.17", "S 0.01 -2.00 2.19", "Ga 0.01 2.18 1.04", "Ga -1.89 -1.11 1.04", "Ga 1.90 -1.11 1.04"], "next_states_found": [{"higher_by_eV": {"HSE06": 0.11}, "net_spin_μB": 1, "structure": "One Al lies 1.40 Å beyond the sheet's outer plane of atoms, in line with a site of Ga along the normal, with 3 S at 2.42 Å and 1 Ga at 2.81 Å. The sheet bends by 0.1 Å across the cell."}]}, {"charge": 1, "method": "HSE06", "net_spin_μB": 0, "structure": "One Al lies 2.00 Å beyond the sheet's outer plane of atoms, in line with a site of Ga along the normal, with 3 S at 2.86 Å and 1 Ga at 3.23 Å.", "Bader_charges_e": ["Al +0.84"], "one_electron_levels_in_the_gap_eV": {"HSE06": ["3.09 (×3): empty, 56% on Ga, 36% on S, 8% on Al"], "r²SCAN+rVV10 with spin–orbit coupling": ["2.63 (×4): empty", "2.67 (×2): empty"]}, "charge_correction_eV": 0.87, "nearest_atoms": ["Al 0.00 0.00 4.22", "S 1.74 -1.01 2.20", "S -0.01 2.03 2.21", "S -1.76 -1.01 2.21", "Ga -0.01 0.01 1.00"], "next_states_found": [{"higher_by_eV": {"HSE06": 0.02}, "net_spin_μB": 0, "structure": "One Al lies 1.95 Å beyond the sheet's outer plane of atoms, in a hollow, with 3 S at 2.84 Å."}]}, {"charge": 0, "method": "HSE06", "net_spin_μB": 1, "structure": "One Al lies 1.96 Å beyond the sheet's outer plane of atoms, in a hollow, with 3 S at 2.63 and 2.83 (×2) Å.", "largest_moments_μB": ["Ga 0.24", "Al 0.12", "Ga 0.11", "S 0.08"], "Bader_charges_e": ["Al +0.81"], "one_electron_levels_in_the_gap_eV": {"HSE06": ["0.25: up, filled, 46% on S, 30% on Al, 23% on Ga", "2.29: up, filled, 55% on Ga, 33% on S, 13% on Al", "3.14: up, empty, 58% on Ga, 37% on S, 5% on Al", "0.33: down, filled, 44% on S, 35% on Al, 21% on Ga", "3.05: down, empty, 57% on Ga, 35% on S, 9% on Al"], "r²SCAN+rVV10 with spin–orbit coupling": ["0.26: filled", "0.33: filled", "2.21: filled", "2.65: empty", "2.71 (×2): empty", "2.73: empty"]}, "nearest_atoms": ["Al 0.00 0.00 4.28", "S -1.75 1.02 2.60", "S -0.13 -1.99 2.27", "S 1.66 1.12 2.27", "Ga 1.69 -0.97 1.19", "Ga -1.98 -0.87 1.26", "Ga -0.23 2.17 1.26"], "next_states_found": [{"higher_by_eV": {"HSE06": 0.09}, "net_spin_μB": 1, "structure": "One Al lies 1.82 Å beyond the sheet's outer plane of atoms, leaning from its nearest atom, with 1 S at 2.55 Å. Of the host's atoms, these have drawn apart: Ga–S from 2.33 to 2.97 Å."}]}, {"charge": -1, "method": "HSE06", "net_spin_μB": 0, "structure": "One Ga lies 0.98 Å sideways from a site of Ga, with 2 S at 2.33 and 2.40 Å and 2 Ga at 2.48 and 2.52 Å. From it, that site's other neighbours are 1 S at 3.20 Å. One S lies 0.70 Å outwards and 0.61 Å sideways from a site of S, with 2 Ga at 2.30 and 2.33 Å and 1 Al at 2.48 Å. From it, that site's other neighbours are 1 Ga at 3.38 Å. One Al lies 1.98 Å beyond the sheet's outer plane of atoms, bridging two atoms, with 2 S at 2.48 and 2.56 Å. Those two sites are 2.34 Å apart.", "Bader_charges_e": ["Ga +0.66", "S -1.11", "Al +0.85"], "one_electron_levels_in_the_gap_eV": {"HSE06": ["0.03: filled, 64% on S, 34% on Ga", "0.13: filled, 64% on S, 36% on Ga", "0.86: filled, 42% on Al, 38% on S, 20% on Ga", "1.38: filled, 54% on Ga, 33% on S, 13% on Al"], "r²SCAN+rVV10 with spin–orbit coupling": ["0.03 (×2): filled", "0.12 (×2): filled", "0.89 (×2): filled", "1.32 (×2): filled"]}, "charge_correction_eV": 0.79, "nearest_atoms": ["Ga -0.44 1.21 1.32", "S -0.79 -0.30 3.06", "Al 1.23 -0.91 4.36", "Ga -1.16 -1.94 1.49", "Ga 0.42 1.09 -1.01", "S 0.37 3.22 2.35", "S 2.38 0.03 2.27", "Ga -2.94 1.38 1.06", "S 0.65 -3.16 2.33", "Ga -1.35 4.34 1.26", "S -4.69 0.18 2.23", "Ga 2.24 4.16 1.31", "Ga 2.42 -2.02 1.27"]}], "lowest_neutral_shapes_of_the_search": [{"method": "r²SCAN+rVV10, roughly, in the small cell", "above_the_lowest_eV": 0.0, "net_spin_μB": 1, "structure": "One Al lies 1.93 Å beyond the sheet's outer plane of atoms, in a hollow, with 3 S at 2.72 and 2.77 (×2) Å."}, {"method": "r²SCAN+rVV10, roughly, in the small cell", "above_the_lowest_eV": 0.12, "net_spin_μB": 1, "structure": "One Al lies 2.07 Å beyond the sheet's outer plane of atoms, bridging two atoms, with 2 S at 2.70 Å."}, {"method": "r²SCAN+rVV10, roughly, in the small cell", "above_the_lowest_eV": 0.13, "net_spin_μB": 1, "structure": "One Al lies 1.78 Å beyond the sheet's outer plane of atoms, leaning from its nearest atom, with 1 S at 2.52 Å. Of the host's atoms, these have drawn apart: Ga–S from 2.33 to 2.97 Å."}], "run_times": ["r²SCAN+rVV10 single point in our DFT code (48 atoms): 14 s on 4 vCPUs (AMD EPYC).", "r²SCAN+rVV10 rough relaxations of the search, up to eight in turn, in our DFT code, 18 runs (49 atoms): 64 to 6,378 s each on 4 vCPUs (AMD EPYC, Intel Xeon).", "relaxations with a learned potential, and not DFT (49 atoms): 3 s on one shared H100.", "relaxations with the learned potential PET-MAD, and not DFT (49 atoms): 103 s on 16 vCPUs (AMD EPYC).", "r²SCAN+rVV10 single point in our DFT code, 6 runs (144 to 145 atoms): 38 to 107 s each on 16 vCPUs (AMD EPYC).", "r²SCAN+rVV10 relaxation in our DFT code, 15 runs (145 atoms): 50 to 664 s each on 16 vCPUs (AMD EPYC, Intel Xeon).", "HSE06 single point in our DFT code (144 atoms): 14 s on one H200.", "HSE06 relaxation in our DFT code, 4 runs (145 atoms): 214 to 816 s each on 16 vCPUs (AMD EPYC, Intel Xeon).", "HSE06 relaxation in our DFT code, 10 runs (145 atoms): 11 to 31 s each on one H200.", "HSE06 search for a lower electronic state in our DFT code (145 atoms): 867 s on 32 vCPUs (Intel Xeon).", "r²SCAN+rVV10 search for a lower electronic state in our DFT code, 6 runs (145 atoms): 274 to 453 s each on 16 vCPUs (AMD EPYC, Intel Xeon).", "screened hybrid single point in our DFT code (144 atoms): 35 s on one H200.", "screened hybrid single point with a search for a lower electronic state in our DFT code (145 atoms): 2,230 s on 32 vCPUs (AMD EPYC).", "rev-vdW-DF2 single point in our DFT code (144 atoms): 43 s on 16 vCPUs (AMD EPYC).", "rev-vdW-DF2 relaxation with a search for a lower electronic state in our DFT code, 4 runs (145 atoms): 71 to 397 s each on 16 vCPUs (Intel Xeon).", "r²SCAN+rVV10 spin–orbit single point in our DFT code (144 atoms): 12 s on one H200.", "r²SCAN+rVV10 spin–orbit single point with a search for a lower electronic state in our DFT code (145 atoms): 480 s on 32 vCPUs (AMD EPYC).", "HSE06 search for a lower electronic state in our DFT code, 3 runs (145 atoms): 29 to 35 s each on one H200.", "HSE06 search for a lower electronic state in our DFT code, 2 runs (145 atoms): 4,922 to 5,788 s each on 16 vCPUs (Intel Xeon).", "screened hybrid single point with a search for a lower electronic state in our DFT code, 3 runs (145 atoms): 37 to 99 s each on one H200.", "r²SCAN+rVV10 spin–orbit single point with a search for a lower electronic state in our DFT code, 3 runs (145 atoms): 12 to 32 s each on one H200."]}